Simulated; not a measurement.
{"formula": "BiCuMo2O8", "space_group": "P1", "property": "piezoelectric response", "method": {"name": "r²SCAN, from the Berry phases and stresses of strained cells, the Born charges and the vibrations at Γ, at 0 K", "program": "dft", "known_error": "In our tests of r²SCAN on three crystals like wurtzite, d₃₃ was 2 to 20% from the measured one, and a soft crystal's coefficients, or those whose electrons' and atoms' parts largely cancel, can be much further off."}, "notes": ["The coefficients are the independent ones of one domain, in Voigt's notation, with x along a and y in the plane of a and b. e is for a held strain, and d for a free crystal. Both change sign in the inverted crystal.", "The values leave out spin–orbit coupling.", "The remaining notes are on the crystal's structure and ground state.", "r²SCAN binds monovalent Cu in oxides too weakly against divalent Cu and the metal, by about 0.1 eV for each Cu atom in our test against measurement. So it makes Cu₂O unstable against CuO and Cu, though the real one is stable.", "r²SCAN puts Cu's and Ag's filled d levels too high, so such a compound's gap is typically 0.8 to 1.5 eV too narrow, and can close."], "caution": "Some of these results are doubtful; see the notes after them.", "values": {"largest_longitudinal_e_C_per_m2": 1.4, "largest_longitudinal_d_pC_per_N": 25.4, "largest_shear_d_pC_per_N": 32.5, "size_of_hydrostatic_d_pC_per_N": 11.6, "largest_longitudinal_g_mV_m_per_N": 41.4, "largest_thickness_coupling_k2_percent": null, "largest_shear_thickness_coupling_k2_percent": null, "largest_clamped_film_e31f_C_per_m2": 1.64, "largest_harvesting_figure_GPa": null, "e_C_per_m2": {"e11": -0.18, "e12": 0.06, "e13": -0.27, "e14": 0.05, "e15": -0.45, "e16": -0.23, "e21": -0.37, "e22": -0.11, "e23": -0.53, "e24": -0.26, "e25": -0.21, "e26": -0.33, "e31": -0.16, "e32": 0.08, "e33": -0.88, "e34": -0.02, "e35": -0.38, "e36": -0.27}, "d_pC_per_N": {"d11": 0.7, "d12": 3.5, "d13": -8.2, "d14": -1.3, "d15": -13.0, "d16": -3.6, "d21": 0.1, "d22": 2.6, "d23": -9.4, "d24": -5.4, "d25": -8.8, "d26": -7.3, "d31": 2.8, "d32": 6.5, "d33": -18.0, "d34": -2.4, "d35": -16.7, "d36": -5.4}}, "structure": {"cell": {"a": 4.985, "b": 6.056, "c": 6.143, "alpha": 110.06, "beta": 92.56, "gamma": 112.6}, "sites": [["Bi", "1a", 0, 0, 0], ["Cu", "1a", 0.4731, 0.9831, 0.4766], ["Mo", "1a", 0.2372, 0.4673, 0.6696], ["Mo", "1a", 0.7626, 0.5329, 0.3332], ["O", "1a", -0.0066, 0.2525, 0.7798], ["O", "1a", 0.0201, 0.753, 0.2311], ["O", "1a", 0.0374, 0.6939, 0.6668], ["O", "1a", 0.4496, 0.2918, 0.5222], ["O", "1a", 0.4982, 0.7246, 0.9261], ["O", "1a", 0.5091, 0.2792, 0.0737], ["O", "1a", 0.5495, 0.7091, 0.4764], ["O", "1a", 0.961, 0.3069, 0.3402]], "relaxed_in": "r²SCAN", "starting_structure": "a calculated one from the Alexandria database"}, "ground_state": {"method": "r²SCAN", "program": "dft", "energy_above_hull_meV_per_atom": 14, "magnetic_order": "none"}, "notes_on_the_results": {"notes": ["Elastic constants, with the atoms free and no field: C₁₁ = 153, C₁₂ = 79.8, C₁₃ = 48.6, C₂₂ = 196, C₂₃ = 74.9, C₃₃ = 104, C₄₄ = 53.4, C₅₅ = 49.8 and C₆₆ = 48.3 GPa, among others.", "The longitudinal e is largest in size along (x, y, z) = (0.54, 0.34, 0.77), at −1.40 C/m². Of that, +0.02 comes from the electrons with the atoms held, and −1.42 from the atoms' shifts, to which the vibration at 34 cm⁻¹ (86% Cu, by kinetic energy) gives −0.83.", "The coupling k² of a plate's longitudinal thickness vibration is too unsure to count as a result, since a strain or a vibration is so soft that a small error in its stiffness would change it by more than a quarter. A shear thickness vibration's k² is too unsure to count as a result, since a small error in the forces would change it by more than a quarter.", "In a film that its substrate holds in the plane, the transverse coefficient e₃₁,f, which is the charge on its faces for a stretch in the plane, is up to 1.64 C/m² in size, with the film's normal along (x, y, z) = (0.60, 0.26, 0.76). With that normal, e₃₁,f is +1.64 C/m² for a stretch along (x, y, z) = (−0.55, 0.82, 0.15), against +0.42 for one across that. Of the +1.64, −0.02 comes from the electrons with the atoms held, and +1.66 from the atoms' shifts, to which the vibration at 34 cm⁻¹ (86% Cu, by kinetic energy) gives +1.30. Its square over the permittivity is too unsure to count as a result, since a small error in the forces would change that by more than a quarter.", "In size, the largest longitudinal d is 25.4 pC/N, along (x, y, z) = (0.40, 0.20, 0.89). The largest voltage coefficient g of a plate with electrodes on its faces, which is d over the free crystal's permittivity, both along its normal, is 41.4 mV m/N, along (x, y, z) = (0.44, −0.18, 0.88). The largest shear coefficient of any cut is 32.5 pC/N in size, with the field along (x, y, z) = (0.11, 0.71, 0.69), and the shear in a plane that contains the field. The hydrostatic coefficient, which is the polarisation that an equal pressure on all sides gives, is 11.6 pC/N in size.", "Those oversensitive figures came out as follows: the longitudinal k² 2.5%, the shear k² 4.0% and e₃₁,f²/ε 4.0 GPa."]}, "run_times": {"this_property": ["r²SCAN DFPT Γ-point phonons, permittivity and Born charges with their ground state (12 atoms, 160 k-points, further k-points of its own for the field's response): 81 s on 16 vCPUs (AMD EPYC).", "r²SCAN DFPT Γ-point phonons with their ground state (12 atoms, 560 k-points): 4.4 min on 16 vCPUs (AMD EPYC).", "r²SCAN single point with Berry-phase polarisation, 13 runs (12 atoms, 252 k-points): 11 to 18 s each on 16 vCPUs (AMD EPYC), summing to 3.1 min.", "Together these used 2.4 vCPU-hours."]}}